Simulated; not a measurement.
{"formula": "Mg2HgZn2Se5", "space_group": "I-4m2", "property": "surface energy and band edges", "of": {"face": "(0 0 1)", "termination": "half a plane of Hg, with Se at 1.66 Å beneath it as cut"}, "method": {"name": "r²SCAN+rVV10 on a slab, with HSE06 for the band edges that are marked so", "program": "dft", "known_error": "In our tests on ten faces, ionisation energies were on average 0.4 eV off in HSE06 and 0.8 in r²SCAN, and up to 1.1 and 1.7 too low (MgO), and seven faces' affinities 0.3 and 0.4 eV off on average, and up to 0.9 and 1.2; the surface energy is untested."}, "notes": ["The cut leaves half of one plane on each side, and a face that ends in a whole plane can have very different values.", "The cut breaks 11.8 Hg–Se (2.65 Å) bonds per nm², for the two new faces together.", "The slab is bare and stoichiometric. A learned potential (PET-OMat) chose its cut and starting positions, from which r²SCAN+rVV10 relaxed it, with its middle held. A reconstruction may have been missed.", "The values leave out spin–orbit coupling.", "The remaining notes are on the crystal's structure and ground state.", "The gap in r²SCAN+rVV10 is typically 20 to 30% too narrow, by our tests."], "caution": "Some of these results are doubtful; see the notes after them.", "structure": {"cell": {"a": 4.123, "c": 29.506}, "sites": [["Mg", "4e", 0, 0, 0.1987], ["Hg", "2a", 0, 0, 0], ["Zn", "4e", 0, 0, 0.3985], ["Se", "2c", 0, 0.5, 0.25], ["Se", "4f", 0, 0.5, 0.0562], ["Se", "4f", 0, 0.5, 0.6475]], "relaxed_in": "r²SCAN+rVV10", "starting_structure": "a calculated one, made by putting other elements into a structure from the Materials Project or the Crystallography Open Database and relaxing it with the learned potential PET-OMat", "slab": {"atoms": 40, "thickness_A": 29.5, "surface_cell": {"a": 5.83, "b": 5.83, "gamma": 90.0}}}, "values": {"surface_energy_J_per_m2": 0.34, "ionisation_energy_eV": 5.59, "electron_affinity_eV": 4.19, "ionisation_energy_hse06_eV": 5.85, "electron_affinity_hse06_eV": 3.93, "gap_at_face_eV": 1.41, "tensile_surface_stress_averaged_over_directions_N_per_m": 0.2, "outer_atoms_move_out_from_slab_middle_A": {"Hg": -1.25}}, "ground_state": {"method": "r²SCAN+rVV10", "program": "dft", "energy_above_hull_meV_per_atom": 29, "magnetic_order": "none"}, "notes_on_the_results": {"notes": ["Relaxing moves Hg atoms by up to 1.2 Å, so the values are of a face that has rearranged, and may no longer end as it was cut."]}, "run_times": {"this_property": ["The learned potential PET-OMat, first guess at the structure, which DFT may not use (10 atoms): 7 s on 4 vCPUs (Intel Xeon).", "The learned potential PET-OMat, screening and relaxations of candidate slabs, 3 runs (at most 128 atoms): from 47 s (1 face) to 5.0 min (14 faces) on 16 vCPUs (AMD EPYC), summing to 7.5 min.", "r²SCAN+rVV10 relaxation in a fixed cell, 3 runs (cell with vacuum, 5 steps): from 25 s (20 atoms, 9 k-points) to 2.3 min (50 atoms, 3 k-points) on 4 vCPUs, summing to 4.5 min.", "r²SCAN+rVV10 single point, 6 runs: from 8 s (10 atoms, 48 k-points) to 97 s (50 atoms, 4 k-points, cell with vacuum) on 4 vCPUs, summing to 4.0 min.", "r²SCAN+rVV10 relaxation in a fixed cell, 3 runs (cell with vacuum): from 16 s (40 atoms, 9 k-points, 4 steps) to 98 s (80 atoms, 4 k-points, 5 steps) on 16 vCPUs (Intel Xeon), summing to 2.9 min.", "r²SCAN+rVV10 single point, 5 runs (cell with vacuum): from 26 s (50 atoms, 3 k-points) to 74 s (80 atoms, 4 k-points) on 16 vCPUs (Intel Xeon), summing to 3.8 min.", "r²SCAN+rVV10 single point (20 atoms, 9 k-points, cell with vacuum): 33 s on 4 vCPUs (Intel Xeon).", "r²SCAN+rVV10 single point with band energies, 3 runs (cell with vacuum): from 1.7 min (40 atoms, 16 k-points, bands at 28 k-points) to 5.6 min (80 atoms, 4 k-points, bands at 13 k-points) on 16 vCPUs (Intel Xeon), summing to 12 min.", "r²SCAN+rVV10 single point with band energies, 2 runs (10 atoms, bands at 1 k-point): 9 s (25 k-points) and 15 s (81 k-points) on 4 vCPUs (Intel Xeon).", "HSE06 single point (10 atoms, 81 k-points): 11 s on 16 vCPUs (AMD EPYC 9R45).", "HSE06 single point, 3 runs (cell with vacuum): from 67 s (20 atoms, 9 k-points) to 4.3 min (50 atoms, 3 k-points) on 16 vCPUs (Intel Xeon), summing to 9.0 min.", "Together these used 10 vCPU-hours.", "These runs were for 3 cuts of its faces together."]}}